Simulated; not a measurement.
{"material": "amorphous Mg₀.₆Ti₀.₄O₁.₄ on 4H-SiC", "family": "amorphous insulators on GaN and silicon carbide", "design": {"channel": "4H-SiC", "host": "Mg", "guest": "Ti", "share": 0.4, "nitrogen": 0}, "what": "one periodic stack of amorphous Mg₀.₆Ti₀.₄O₁.₄ and 4H-SiC(0001), with two interfaces", "formula": "Mg27Ti18C120H24O75Si120", "method": "Quenched from the melt with the learned potential PET-MAD, and partly relaxed in r²SCAN with the channel's inner planes held. The barriers use this stack's line-up, HSE06 edges for the channel, and dielectric-dependent PBE0 edges for the vibrating glass. The channel is two mirrored halves, whose backs are capped with hydrogen and face each other across a gap.", "check_against_measurements": {"summary": "Barriers for holes were compared with 18 photoemission values from three groups, mostly of simple oxides on GaN. A change of insulator within one group's values was 0.63 eV off, against 1.03 eV for predicting no change, but among the metal oxides alone it was hardly better than predicting no change. Barriers for electrons failed the same check (1.6 eV off, no better than no change), and oxynitrides, the interface's own dipole and the other properties are unchecked.", "properties": {"barrier for holes": {"bar": "missed, with an error in a change of 0.63 eV, where 0.5 was allowed and predicting no change gives 1.03", "least_change_taken_as_resolved": "0.65 eV"}}, "failed": {"barrier for electrons": "an error in a change of 1.63 eV, against a bar of 0.50 and 1.60 for predicting no change"}}, "known_limit": "Against 12 measured cases on GaN and SiC, ten of this method's conduction edges were within about 0.8 eV, as often high as low. MgO's was about 3 eV too low, and that of an oxide of Al and Ti 1.5 eV too high. So a change in the barrier for electrons between insulators was no better than predicting none.", "caveats": ["By our own rule, a cell is partly crystallised if its cations' strongest Bragg peak is over half a perfect crystal's. Glassy ones have 0.15 to 0.4 of it, and some lie between.", "The hybrid's gaps of these glasses can miss those of real films by about 2 eV either way. Silica's is 9.9 eV against a measured 8.9 (Afanas'ev and Stesmans, 2000), and MgO's barriers on GaN are 2.3 eV for holes and 0.1 for electrons, against a measured 1.2 and 2.8 (Supardan and colleagues, 2019)."], "why_null": "On GaN, this method put the conduction edge about 3 eV too low for MgO, and 1.5 eV too high for an oxide of Al and Ti, so it gives no barrier for electrons for insulators like those.", "quench_ps": 13.8, "partly_crystallised": false, "strongest_bragg_peak_of_the_cations": 0.276, "barriers_ev": {"electrons": null, "holes": 2.493}, "r2scan_gap_at_one_k_point_ev": 1.608, "largest_force_left_ev_angstrom": 0.066, "structure_from_learned_potential": {"lattice_angstrom": [[9.228, 5.328, 0.0], [-9.228, 5.328, 0.0], [0.0, 0.0, 43.587]], "sites_fractional": [["Si", 0.004, 0.5082, 0.6278], ["Si", 0.1717, 0.8383, 0.6289], ["Si", 0.0023, 0.0044, 0.6283], ["Si", 0.1665, 0.3351, 0.629], ["Si", 0.3379, 0.6719, 0.6305], ["Si", 0.3359, 0.1731, 0.6298], ["Si", 0.5014, 0.5045, 0.6301], ["Si", 0.6705, 0.837, 0.6291], ["Si", 0.5045, 0.0046, 0.6293], ["Si", 0.6689, 0.3397, 0.6288], ["Si", 0.8367, 0.6704, 0.6286], ["Si", 0.8342, 0.169, 0.6277], ["C", 0.1718, 0.672, 0.6146], ["C", 0.3368, 0.0053, 0.6151], ["C", 0.1679, 0.1696, 0.6142], ["C", 0.3344, 0.5029, 0.6156], ["C", 0.5039, 0.8367, 0.6146], ["C", 0.5015, 0.3385, 0.6149], ["C", 0.6691, 0.6694, 0.615], ["C", 0.8355, 0.0027, 0.6141], ["C", 0.669, 0.1717, 0.6144], ["C", 0.8364, 0.5053, 0.6138], ["C", 0.0031, 0.8371, 0.6148], ["C", 0.0013, 0.3379, 0.6147], ["Si", 0.1679, 0.6678, 0.5711], ["Si", 0.3339, 0.0009, 0.5714], ["Si", 0.167, 0.1671, 0.571], ["Si", 0.3336, 0.5005, 0.5716], ["Si", 0.5005, 0.8337, 0.5713], ["Si", 0.4999, 0.3342, 0.5714], ["Si", 0.6667, 0.6667, 0.5713], ["Si", 0.8334, 0.0002, 0.5708], ["Si", 0.6667, 0.1673, 0.5711], ["Si", 0.8336, 0.5009, 0.5707], ["Si", 0.0005, 0.8339, 0.5711], ["Si", 0.0003, 0.3341, 0.571], ["C", 0.1667, 0.5, 0.5566], ["C", 0.3333, 0.8333, 0.5566], ["C", 0.1667, 1.0, 0.5566], ["C", 0.3333, 0.3333, 0.5566], ["C", 0.5, 0.6667, 0.5566], ["C", 0.5, 0.1667, 0.5566], ["C", 0.6667, 0.5, 0.5566], ["C", 0.8333, 0.8333, 0.5566], ["C", 0.6667, 1.0, 0.5566], ["C", 0.8333, 0.3333, 0.5566], ["C", 0.0, 0.6667, 0.5566], ["C", 0.0, 0.1667, 0.5566], ["Si", 0.1667, 0.5, 0.5132], ["Si", 0.3333, 0.8333, 0.5132], ["Si", 0.1667, 1.0, 0.5132], ["Si", 0.3333, 0.3333, 0.5132], ["Si", 0.5, 0.6667, 0.5132], ["Si", 0.5, 0.1667, 0.5132], ["Si", 0.6667, 0.5, 0.5132], ["Si", 0.8333, 0.8333, 0.5132], ["Si", 0.6667, 1.0, 0.5132], ["Si", 0.8333, 0.3333, 0.5132], ["Si", 0.0, 0.6667, 0.5132], ["Si", 0.0, 0.1667, 0.5132], ["C", 0.1667, 0.6667, 0.4987], ["C", 0.3333, 0.0, 0.4987], ["C", 0.1667, 0.1667, 0.4987], ["C", 0.3333, 0.5, 0.4987], ["C", 0.5, 0.8333, 0.4987], ["C", 0.5, 0.3333, 0.4987], ["C", 0.6667, 0.6667, 0.4987], ["C", 0.8333, 0.0, 0.4987], ["C", 0.6667, 0.1667, 0.4987], ["C", 0.8333, 0.5, 0.4987], ["C", 0.0, 0.8333, 0.4987], ["C", 0.0, 0.3333, 0.4987], ["Si", 0.1667, 0.6667, 0.4554], ["Si", 0.3333, 0.0, 0.4554], ["Si", 0.1667, 0.1667, 0.4554], ["Si", 0.3333, 0.5, 0.4554], ["Si", 0.5, 0.8333, 0.4554], ["Si", 0.5, 0.3333, 0.4554], ["Si", 0.6667, 0.6667, 0.4554], ["Si", 0.8333, 0.0, 0.4554], ["Si", 0.6667, 0.1667, 0.4554], ["Si", 0.8333, 0.5, 0.4554], ["Si", 0.0, 0.8333, 0.4554], ["Si", 0.0, 0.3333, 0.4554], ["C", 1.0, 0.5, 0.4411], ["C", 0.1667, 0.8333, 0.4411], ["C", 0.0, 0.0, 0.4411], ["C", 0.1667, 0.3333, 0.4411], ["C", 0.3333, 0.6667, 0.4411], ["C", 0.3333, 0.1667, 0.4411], ["C", 0.5, 0.5, 0.4411], ["C", 0.6667, 0.8333, 0.4411], ["C", 0.5, 1.0, 0.4411], ["C", 0.6667, 0.3333, 0.4411], ["C", 0.8333, 0.6667, 0.4411], ["C", 0.8333, 0.1667, 0.4411], ["Si", 1.0, 0.5, 0.3977], ["Si", 0.1667, 0.8333, 0.3977], ["Si", 0.0, 0.0, 0.3977], ["Si", 0.1667, 0.3333, 0.3977], ["Si", 0.3333, 0.6667, 0.3977], ["Si", 0.3333, 0.1667, 0.3977], ["Si", 0.5, 0.5, 0.3977], ["Si", 0.6667, 0.8333, 0.3977], ["Si", 0.5, 1.0, 0.3977], ["Si", 0.6667, 0.3333, 0.3977], ["Si", 0.8333, 0.6667, 0.3977], ["Si", 0.8333, 0.1667, 0.3977], ["C", 0.1667, 0.6667, 0.3832], ["C", 0.3333, 0.0, 0.3832], ["C", 0.1667, 0.1667, 0.3832], ["C", 0.3333, 0.5, 0.3832], ["C", 0.5, 0.8333, 0.3832], ["C", 0.5, 0.3333, 0.3832], ["C", 0.6667, 0.6667, 0.3832], ["C", 0.8333, 0.0, 0.3832], ["C", 0.6667, 0.1667, 0.3832], ["C", 0.8333, 0.5, 0.3832], ["C", 0.0, 0.8333, 0.3832], ["C", 0.0, 0.3333, 0.3832], ["H", 0.1667, 0.6667, 0.3586], ["H", 0.3333, 0.0, 0.3586], ["H", 0.1667, 0.1667, 0.3586], ["H", 0.3333, 0.5, 0.3586], ["H", 0.5, 0.8333, 0.3586], ["H", 0.5, 0.3333, 0.3586], ["H", 0.6667, 0.6667, 0.3586], ["H", 0.8333, 0.0, 0.3586], ["H", 0.6667, 0.1667, 0.3586], ["H", 0.8333, 0.5, 0.3586], ["H", 0.0, 0.8333, 0.3586], ["H", 0.0, 0.3333, 0.3586], ["Si", 0.9996, 0.5022, 0.9993], ["Si", 0.1601, 0.8318, 0.9983], ["Si", 0.9945, 0.9989, 0.0028], ["Si", 0.1673, 0.3396, 0.0019], ["Si", 0.334, 0.6723, 0.0002], ["Si", 0.3245, 0.1669, 0.9998], ["Si", 0.5015, 0.5073, 0.9995], ["Si", 0.6658, 0.8382, 0.0002], ["Si", 0.4975, 0.0046, 0.998], ["Si", 0.6637, 0.3326, 0.9976], ["Si", 0.8286, 0.669, 0.9984], ["Si", 0.832, 0.1666, 0.0012], ["C", 0.1645, 0.6683, 0.014], ["C", 0.3287, 0.0007, 0.0131], ["C", 0.1622, 0.1689, 0.0152], ["C", 0.3351, 0.5053, 0.015], ["C", 0.5, 0.839, 0.014], ["C", 0.4969, 0.3349, 0.0125], ["C", 0.6665, 0.6715, 0.0144], ["C", 0.8301, 0.0011, 0.0157], ["C", 0.665, 0.1685, 0.0139], ["C", 0.8307, 0.5015, 0.0126], ["C", 0.9961, 0.8321, 0.0146], ["C", 0.9981, 0.336, 0.0146], ["Si", 0.1661, 0.6671, 0.0574], ["Si", 0.3325, 0.9998, 0.057], ["Si", 0.1663, 0.167, 0.0583], ["Si", 0.3342, 0.5013, 0.058], ["Si", 0.5002, 0.8346, 0.0575], ["Si", 0.4998, 0.3335, 0.057], ["Si", 0.6668, 0.6676, 0.0577], ["Si", 0.8322, 0.9998, 0.0585], ["Si", 0.666, 0.1669, 0.0574], ["Si", 0.8328, 0.5002, 0.0569], ["Si", 0.9993, 0.8324, 0.0578], ["Si", 0.9995, 0.3341, 0.058], ["C", 0.1667, 0.5, 0.0721], ["C", 0.3333, 0.8333, 0.0721], ["C", 0.1667, 1.0, 0.0721], ["C", 0.3333, 0.3333, 0.0721], ["C", 0.5, 0.6667, 0.0721], ["C", 0.5, 0.1667, 0.0721], ["C", 0.6667, 0.5, 0.0721], ["C", 0.8333, 0.8333, 0.0721], ["C", 0.6667, 1.0, 0.0721], ["C", 0.8333, 0.3333, 0.0721], ["C", 0.0, 0.6667, 0.0721], ["C", 0.0, 0.1667, 0.0721], ["Si", 0.1667, 0.5, 0.1155], ["Si", 0.3333, 0.8333, 0.1155], ["Si", 0.1667, 1.0, 0.1155], ["Si", 0.3333, 0.3333, 0.1155], ["Si", 0.5, 0.6667, 0.1155], ["Si", 0.5, 0.1667, 0.1155], ["Si", 0.6667, 0.5, 0.1155], ["Si", 0.8333, 0.8333, 0.1155], ["Si", 0.6667, 1.0, 0.1155], ["Si", 0.8333, 0.3333, 0.1155], ["Si", 0.0, 0.6667, 0.1155], ["Si", 0.0, 0.1667, 0.1155], ["C", 0.1667, 0.6667, 0.13], ["C", 0.3333, 0.0, 0.13], ["C", 0.1667, 0.1667, 0.13], ["C", 0.3333, 0.5, 0.13], ["C", 0.5, 0.8333, 0.13], ["C", 0.5, 0.3333, 0.13], ["C", 0.6667, 0.6667, 0.13], ["C", 0.8333, 0.0, 0.13], ["C", 0.6667, 0.1667, 0.13], ["C", 0.8333, 0.5, 0.13], ["C", 0.0, 0.8333, 0.13], ["C", 0.0, 0.3333, 0.13], ["Si", 0.1667, 0.6667, 0.1733], ["Si", 0.3333, 0.0, 0.1733], ["Si", 0.1667, 0.1667, 0.1733], ["Si", 0.3333, 0.5, 0.1733], ["Si", 0.5, 0.8333, 0.1733], ["Si", 0.5, 0.3333, 0.1733], ["Si", 0.6667, 0.6667, 0.1733], ["Si", 0.8333, 0.0, 0.1733], ["Si", 0.6667, 0.1667, 0.1733], ["Si", 0.8333, 0.5, 0.1733], ["Si", 0.0, 0.8333, 0.1733], ["Si", 0.0, 0.3333, 0.1733], ["C", 1.0, 0.5, 0.1876], ["C", 0.1667, 0.8333, 0.1876], ["C", 0.0, 0.0, 0.1876], ["C", 0.1667, 0.3333, 0.1876], ["C", 0.3333, 0.6667, 0.1876], ["C", 0.3333, 0.1667, 0.1876], ["C", 0.5, 0.5, 0.1876], ["C", 0.6667, 0.8333, 0.1876], ["C", 0.5, 1.0, 0.1876], ["C", 0.6667, 0.3333, 0.1876], ["C", 0.8333, 0.6667, 0.1876], ["C", 0.8333, 0.1667, 0.1876], ["Si", 1.0, 0.5, 0.2311], ["Si", 0.1667, 0.8333, 0.2311], ["Si", 0.0, 0.0, 0.2311], ["Si", 0.1667, 0.3333, 0.2311], ["Si", 0.3333, 0.6667, 0.2311], ["Si", 0.3333, 0.1667, 0.2311], ["Si", 0.5, 0.5, 0.2311], ["Si", 0.6667, 0.8333, 0.2311], ["Si", 0.5, 1.0, 0.2311], ["Si", 0.6667, 0.3333, 0.2311], ["Si", 0.8333, 0.6667, 0.2311], ["Si", 0.8333, 0.1667, 0.2311], ["C", 0.1667, 0.6667, 0.2455], ["C", 0.3333, 0.0, 0.2455], ["C", 0.1667, 0.1667, 0.2455], ["C", 0.3333, 0.5, 0.2455], ["C", 0.5, 0.8333, 0.2455], ["C", 0.5, 0.3333, 0.2455], ["C", 0.6667, 0.6667, 0.2455], ["C", 0.8333, 0.0, 0.2455], ["C", 0.6667, 0.1667, 0.2455], ["C", 0.8333, 0.5, 0.2455], ["C", 0.0, 0.8333, 0.2455], ["C", 0.0, 0.3333, 0.2455], ["H", 0.1667, 0.6667, 0.2701], ["H", 0.3333, 0.0, 0.2701], ["H", 0.1667, 0.1667, 0.2701], ["H", 0.3333, 0.5, 0.2701], ["H", 0.5, 0.8333, 0.2701], ["H", 0.5, 0.3333, 0.2701], ["H", 0.6667, 0.6667, 0.2701], ["H", 0.8333, 0.0, 0.2701], ["H", 0.6667, 0.1667, 0.2701], ["H", 0.8333, 0.5, 0.2701], ["H", 0.0, 0.8333, 0.2701], ["H", 0.0, 0.3333, 0.2701], ["O", 0.1536, 0.1832, 0.717], ["O", 0.0093, 0.8325, 0.7115], ["O", 0.7548, 0.4497, 0.8457], ["O", 0.5186, 0.3709, 0.7205], ["O", 0.5144, 0.8484, 0.7205], ["O", 0.3387, 0.2624, 0.7694], ["O", 0.7258, 0.1027, 0.8424], ["O", 0.84, 0.1596, 0.9634], ["O", 0.6662, 0.5014, 0.7898], ["Ti", 0.7268, 0.4388, 0.8862], ["Mg", 0.19, 0.5426, 0.937], ["O", 0.9993, 0.0046, 0.6666], ["Ti", 0.8952, 0.8668, 0.8679], ["O", 0.508, 0.6788, 0.9129], ["O", 0.1723, 0.7046, 0.7214], ["Mg", 0.8329, 0.3209, 0.9392], ["O", 0.3004, 0.161, 0.9622], ["Mg", 0.8694, 0.3502, 0.7482], ["Mg", 0.352, 0.8515, 0.6914], ["O", 0.0913, 0.442, 0.7623], ["O", 0.1742, 0.8387, 0.6669], ["O", 0.5537, 0.2112, 0.7694], ["Mg", 0.1623, 0.277, 0.7592], ["Ti", 0.3653, 0.139, 0.7928], ["Mg", 0.2875, 0.8219, 0.817], ["O", 0.8533, 0.1694, 0.9059], ["O", 0.9994, 0.5205, 0.6657], ["O", 0.6641, 0.5639, 0.8988], ["O", 0.3317, 0.7099, 0.7738], ["Mg", 0.4254, 0.4683, 0.885], ["O", 0.023, 0.8154, 0.8993], ["Mg", 0.0412, 0.2241, 0.8834], ["O", 0.2129, 0.6814, 0.9013], ["Ti", 0.1787, 0.2687, 0.8274], ["Mg", 0.9714, 0.6574, 0.9359], ["O", 0.6618, 0.3174, 0.9602], ["O", 0.1802, 0.3585, 0.9646], ["O", 0.9337, 0.8006, 0.8322], ["Mg", 0.0384, 0.4327, 0.8082], ["O", 0.2705, 0.9164, 0.8528], ["O", 0.2107, 0.4136, 0.9059], ["O", 0.8667, 0.5125, 0.7166], ["Mg", 0.1817, 0.0201, 0.691], ["O", 0.9669, 0.2999, 0.715], ["O", 0.1929, 0.6176, 0.826], ["Ti", 0.2394, 0.5879, 0.7427], ["O", 0.5184, 0.5319, 0.9621], ["O", 0.207, 0.0935, 0.8197], ["O", 0.7103, 0.8126, 0.8504], ["Mg", 0.4572, 0.9194, 0.7577], ["O", 0.5034, 0.5119, 0.6683], ["Mg", 0.4989, 0.4747, 0.7608], ["O", 0.3471, 0.0164, 0.7211], ["O", 0.3394, 0.6825, 0.9631], ["Ti", 0.5178, 0.2012, 0.7284], ["O", 0.9903, 0.0497, 0.857], ["Ti", 0.0023, 0.9732, 0.8033], ["Ti", 0.6764, 0.95, 0.815], ["Mg", 0.3372, 0.3475, 0.6941], ["O", 0.079, 0.1257, 0.9185], ["O", 0.8837, 0.4822, 0.9078], ["O", 0.6814, 0.8377, 0.6672], ["O", 0.5404, 0.6558, 0.7883], ["Ti", 0.875, 0.028, 0.9363], ["O", 0.6414, 0.9906, 0.7776], ["Mg", 0.6722, 0.5069, 0.6925], ["O", 0.0706, 0.3428, 0.847], ["O", 0.0038, 0.4997, 0.9609], ["O", 0.2926, 0.2885, 0.8605], ["O", 0.818, 0.6698, 0.9604], ["Mg", 0.1671, 0.875, 0.7468], ["O", 0.8352, 0.1662, 0.6657], ["Mg", 0.137, 0.9818, 0.9374], ["O", 0.8413, 0.6749, 0.6674], ["Ti", 0.6798, 0.3582, 0.8071], ["O", 0.4125, 0.3227, 0.9154], ["O", 0.8397, 0.9941, 0.7154], ["O", 0.3499, 0.5102, 0.7278], ["Ti", 0.008, 0.1836, 0.6949], ["O", 0.6739, 0.8486, 0.9615], ["Mg", 0.6885, 0.8561, 0.7521], ["O", 0.3485, 0.6836, 0.6678], ["Mg", 0.5011, 0.6787, 0.6947], ["O", 0.4013, 0.5863, 0.8538], ["Mg", 0.5335, 0.7773, 0.8716], ["O", 0.2725, 0.4259, 0.8015], ["O", 0.495, 0.0087, 0.9606], ["Mg", 0.198, 0.5404, 0.8677], ["O", 0.0463, 0.9181, 0.7707], ["Ti", 0.6473, 0.6673, 0.9335], ["O", 0.6809, 0.3572, 0.6657], ["O", 0.3067, 0.0243, 0.9085], ["Mg", 0.4897, 0.8416, 0.9384], ["Mg", 0.4745, 0.1752, 0.935], ["O", 0.7985, 0.8888, 0.7933], ["O", 0.5549, 0.9419, 0.8968], ["Mg", 0.7249, 0.6897, 0.8123], ["Ti", 0.3837, 0.6231, 0.8119], ["O", 0.3128, 0.9469, 0.7819], ["Ti", 0.0066, 0.6597, 0.6955], ["O", 0.1579, 0.3224, 0.6667], ["O", 0.5111, 0.0023, 0.6664], ["O", 0.6911, 0.702, 0.7188], ["Ti", 0.249, 0.2921, 0.9321], ["O", 0.4845, 0.8349, 0.8273], ["O", 0.8408, 0.3631, 0.7922], ["O", 0.8066, 0.8718, 0.9117], ["O", 0.9814, 0.9892, 0.9652], ["O", 0.6829, 0.2002, 0.7182], ["Mg", 0.8335, 0.3376, 0.6867], ["Mg", 0.6666, 0.016, 0.6941], ["Ti", 0.6861, 0.1118, 0.8824], ["O", 0.6205, 0.2366, 0.8957], ["O", 0.1354, 0.8211, 0.961], ["O", 0.036, 0.1657, 0.7948], ["Ti", 0.2092, 0.8476, 0.89], ["Mg", 0.3366, 0.1293, 0.8601], ["O", 0.4932, 0.2156, 0.826], ["Ti", 0.8405, 0.8402, 0.6965], ["O", 0.3291, 0.1816, 0.6671]]}, "structure_after_r2scan": {"lattice_angstrom": [[9.228, 5.328, 0.0], [-9.228, 5.328, 0.0], [0.0, 0.0, 43.587]], "sites_fractional": [["Si", 0.0027, 0.5048, 0.6277], ["Si", 0.1705, 0.8347, 0.6288], ["Si", 0.0011, 0.0012, 0.628], ["Si", 0.1656, 0.3321, 0.6288], ["Si", 0.3368, 0.6685, 0.6302], ["Si", 0.3349, 0.1696, 0.6297], ["Si", 0.5004, 0.5009, 0.63], ["Si", 0.6695, 0.834, 0.6289], ["Si", 0.5033, 0.0013, 0.6294], ["Si", 0.6677, 0.3365, 0.6288], ["Si", 0.8358, 0.6674, 0.6285], ["Si", 0.8331, 0.1658, 0.6276], ["C", 0.1706, 0.6689, 0.6145], ["C", 0.3359, 0.0023, 0.6152], ["C", 0.1672, 0.167, 0.6141], ["C", 0.3336, 0.5, 0.6155], ["C", 0.503, 0.834, 0.6146], ["C", 0.5007, 0.3354, 0.6149], ["C", 0.6681, 0.6666, 0.6151], ["C", 0.8346, 0.0001, 0.614], ["C", 0.6679, 0.1688, 0.6145], ["C", 0.8352, 0.5024, 0.6138], ["C", 0.0022, 0.8343, 0.6148], ["C", 0.0005, 0.3351, 0.6147], ["Si", 0.1678, 0.6672, 0.5711], ["Si", 0.3338, 0.0005, 0.5715], ["Si", 0.1668, 0.1666, 0.571], ["Si", 0.3334, 0.4999, 0.5716], ["Si", 0.5005, 0.8333, 0.5714], ["Si", 0.4998, 0.3336, 0.5714], ["Si", 0.6666, 0.6662, 0.5713], ["Si", 0.8332, 0.9998, 0.5708], ["Si", 0.6665, 0.1669, 0.5712], ["Si", 0.8335, 0.5005, 0.5708], ["Si", 0.0005, 0.8334, 0.5711], ["Si", 0.0001, 0.3337, 0.571], ["C", 0.1667, 0.5, 0.5566], ["C", 0.3333, 0.8333, 0.5566], ["C", 0.1667, 1.0, 0.5566], ["C", 0.3333, 0.3333, 0.5566], ["C", 0.5, 0.6667, 0.5566], ["C", 0.5, 0.1667, 0.5566], ["C", 0.6667, 0.5, 0.5566], ["C", 0.8333, 0.8333, 0.5566], ["C", 0.6667, 1.0, 0.5566], ["C", 0.8333, 0.3333, 0.5566], ["C", 0.0, 0.6667, 0.5566], ["C", 0.0, 0.1667, 0.5566], ["Si", 0.1667, 0.5, 0.5132], ["Si", 0.3333, 0.8333, 0.5132], ["Si", 0.1667, 1.0, 0.5132], ["Si", 0.3333, 0.3333, 0.5132], ["Si", 0.5, 0.6667, 0.5132], ["Si", 0.5, 0.1667, 0.5132], ["Si", 0.6667, 0.5, 0.5132], ["Si", 0.8333, 0.8333, 0.5132], ["Si", 0.6667, 1.0, 0.5132], ["Si", 0.8333, 0.3333, 0.5132], ["Si", 0.0, 0.6667, 0.5132], ["Si", 0.0, 0.1667, 0.5132], ["C", 0.1667, 0.6667, 0.4987], ["C", 0.3333, 0.0, 0.4987], ["C", 0.1667, 0.1667, 0.4987], ["C", 0.3333, 0.5, 0.4987], ["C", 0.5, 0.8333, 0.4987], ["C", 0.5, 0.3333, 0.4987], ["C", 0.6667, 0.6667, 0.4987], ["C", 0.8333, 0.0, 0.4987], ["C", 0.6667, 0.1667, 0.4987], ["C", 0.8333, 0.5, 0.4987], ["C", 0.0, 0.8333, 0.4987], ["C", 0.0, 0.3333, 0.4987], ["Si", 0.1667, 0.6667, 0.4554], ["Si", 0.3333, 0.0, 0.4554], ["Si", 0.1667, 0.1667, 0.4554], ["Si", 0.3333, 0.5, 0.4554], ["Si", 0.5, 0.8333, 0.4554], ["Si", 0.5, 0.3333, 0.4554], ["Si", 0.6667, 0.6667, 0.4554], ["Si", 0.8333, 0.0, 0.4554], ["Si", 0.6667, 0.1667, 0.4554], ["Si", 0.8333, 0.5, 0.4554], ["Si", 0.0, 0.8333, 0.4554], ["Si", 0.0, 0.3333, 0.4554], ["C", 1.0, 0.5, 0.4411], ["C", 0.1667, 0.8333, 0.4411], ["C", 0.0, 0.0, 0.4411], ["C", 0.1667, 0.3333, 0.4411], ["C", 0.3333, 0.6667, 0.4411], ["C", 0.3333, 0.1667, 0.4411], ["C", 0.5, 0.5, 0.4411], ["C", 0.6667, 0.8333, 0.4411], ["C", 0.5, 1.0, 0.4411], ["C", 0.6667, 0.3333, 0.4411], ["C", 0.8333, 0.6667, 0.4411], ["C", 0.8333, 0.1667, 0.4411], ["Si", 1.0, 0.5, 0.3977], ["Si", 0.1667, 0.8333, 0.3977], ["Si", 0.0, 0.0, 0.3977], ["Si", 0.1667, 0.3333, 0.3977], ["Si", 0.3333, 0.6667, 0.3977], ["Si", 0.3333, 0.1667, 0.3977], ["Si", 0.5, 0.5, 0.3977], ["Si", 0.6667, 0.8333, 0.3977], ["Si", 0.5, 1.0, 0.3977], ["Si", 0.6667, 0.3333, 0.3977], ["Si", 0.8333, 0.6667, 0.3977], ["Si", 0.8333, 0.1667, 0.3977], ["C", 0.1667, 0.6667, 0.3832], ["C", 0.3333, 0.0, 0.3832], ["C", 0.1667, 0.1667, 0.3832], ["C", 0.3333, 0.5, 0.3832], ["C", 0.5, 0.8333, 0.3832], ["C", 0.5, 0.3333, 0.3832], ["C", 0.6667, 0.6667, 0.3832], ["C", 0.8333, 0.0, 0.3832], ["C", 0.6667, 0.1667, 0.3832], ["C", 0.8333, 0.5, 0.3832], ["C", 0.0, 0.8333, 0.3832], ["C", 0.0, 0.3333, 0.3832], ["H", 0.1667, 0.6667, 0.3586], ["H", 0.3333, 0.0, 0.3586], ["H", 0.1667, 0.1667, 0.3586], ["H", 0.3333, 0.5, 0.3586], ["H", 0.5, 0.8333, 0.3586], ["H", 0.5, 0.3333, 0.3586], ["H", 0.6667, 0.6667, 0.3586], ["H", 0.8333, 0.0, 0.3586], ["H", 0.6667, 0.1667, 0.3586], ["H", 0.8333, 0.5, 0.3586], ["H", 0.0, 0.8333, 0.3586], ["H", 0.0, 0.3333, 0.3586], ["Si", 0.9999, 0.498, 0.9994], ["Si", 0.1602, 0.8274, 0.9986], ["Si", 0.9951, 0.9954, 0.0028], ["Si", 0.1679, 0.3357, 0.0017], ["Si", 0.3334, 0.668, 0.0001], ["Si", 0.3251, 0.1625, 0.9999], ["Si", 0.5012, 0.5029, 0.9997], ["Si", 0.666, 0.8341, 0.0002], ["Si", 0.4976, 0.0002, 0.998], ["Si", 0.6641, 0.3288, 0.9977], ["Si", 0.8287, 0.6651, 0.9986], ["Si", 0.8322, 0.1623, 0.0011], ["C", 0.1648, 0.6647, 0.014], ["C", 0.3291, 0.9971, 0.013], ["C", 0.1627, 0.1656, 0.015], ["C", 0.3349, 0.5017, 0.0148], ["C", 0.4999, 0.835, 0.0138], ["C", 0.4972, 0.3313, 0.0125], ["C", 0.6662, 0.6678, 0.0144], ["C", 0.8305, 0.9976, 0.0156], ["C", 0.6653, 0.1648, 0.0138], ["C", 0.8312, 0.4982, 0.0126], ["C", 0.9966, 0.8291, 0.0147], ["C", 0.9985, 0.332, 0.0144], ["Si", 0.1661, 0.6664, 0.0574], ["Si", 0.3325, 0.9991, 0.057], ["Si", 0.1662, 0.1665, 0.0582], ["Si", 0.3341, 0.5007, 0.0579], ["Si", 0.5002, 0.8339, 0.0574], ["Si", 0.4997, 0.3329, 0.0569], ["Si", 0.6668, 0.6671, 0.0576], ["Si", 0.8322, 0.9992, 0.0584], ["Si", 0.6661, 0.1662, 0.0573], ["Si", 0.8329, 0.4996, 0.0568], ["Si", 0.9992, 0.8318, 0.0578], ["Si", 0.9996, 0.3333, 0.0578], ["C", 0.1667, 0.5, 0.0721], ["C", 0.3333, 0.8333, 0.0721], ["C", 0.1667, 1.0, 0.0721], ["C", 0.3333, 0.3333, 0.0721], ["C", 0.5, 0.6667, 0.0721], ["C", 0.5, 0.1667, 0.0721], ["C", 0.6667, 0.5, 0.0721], ["C", 0.8333, 0.8333, 0.0721], ["C", 0.6667, 1.0, 0.0721], ["C", 0.8333, 0.3333, 0.0721], ["C", 0.0, 0.6667, 0.0721], ["C", 0.0, 0.1667, 0.0721], ["Si", 0.1667, 0.5, 0.1155], ["Si", 0.3333, 0.8333, 0.1155], ["Si", 0.1667, 1.0, 0.1155], ["Si", 0.3333, 0.3333, 0.1155], ["Si", 0.5, 0.6667, 0.1155], ["Si", 0.5, 0.1667, 0.1155], ["Si", 0.6667, 0.5, 0.1155], ["Si", 0.8333, 0.8333, 0.1155], ["Si", 0.6667, 1.0, 0.1155], ["Si", 0.8333, 0.3333, 0.1155], ["Si", 0.0, 0.6667, 0.1155], ["Si", 0.0, 0.1667, 0.1155], ["C", 0.1667, 0.6667, 0.13], ["C", 0.3333, 0.0, 0.13], ["C", 0.1667, 0.1667, 0.13], ["C", 0.3333, 0.5, 0.13], ["C", 0.5, 0.8333, 0.13], ["C", 0.5, 0.3333, 0.13], ["C", 0.6667, 0.6667, 0.13], ["C", 0.8333, 0.0, 0.13], ["C", 0.6667, 0.1667, 0.13], ["C", 0.8333, 0.5, 0.13], ["C", 0.0, 0.8333, 0.13], ["C", 0.0, 0.3333, 0.13], ["Si", 0.1667, 0.6667, 0.1733], ["Si", 0.3333, 0.0, 0.1733], ["Si", 0.1667, 0.1667, 0.1733], ["Si", 0.3333, 0.5, 0.1733], ["Si", 0.5, 0.8333, 0.1733], ["Si", 0.5, 0.3333, 0.1733], ["Si", 0.6667, 0.6667, 0.1733], ["Si", 0.8333, 0.0, 0.1733], ["Si", 0.6667, 0.1667, 0.1733], ["Si", 0.8333, 0.5, 0.1733], ["Si", 0.0, 0.8333, 0.1733], ["Si", 0.0, 0.3333, 0.1733], ["C", 1.0, 0.5, 0.1876], ["C", 0.1667, 0.8333, 0.1876], ["C", 0.0, 0.0, 0.1876], ["C", 0.1667, 0.3333, 0.1876], ["C", 0.3333, 0.6667, 0.1876], ["C", 0.3333, 0.1667, 0.1876], ["C", 0.5, 0.5, 0.1876], ["C", 0.6667, 0.8333, 0.1876], ["C", 0.5, 1.0, 0.1876], ["C", 0.6667, 0.3333, 0.1876], ["C", 0.8333, 0.6667, 0.1876], ["C", 0.8333, 0.1667, 0.1876], ["Si", 1.0, 0.5, 0.2311], ["Si", 0.1667, 0.8333, 0.2311], ["Si", 0.0, 0.0, 0.2311], ["Si", 0.1667, 0.3333, 0.2311], ["Si", 0.3333, 0.6667, 0.2311], ["Si", 0.3333, 0.1667, 0.2311], ["Si", 0.5, 0.5, 0.2311], ["Si", 0.6667, 0.8333, 0.2311], ["Si", 0.5, 1.0, 0.2311], ["Si", 0.6667, 0.3333, 0.2311], ["Si", 0.8333, 0.6667, 0.2311], ["Si", 0.8333, 0.1667, 0.2311], ["C", 0.1667, 0.6667, 0.2455], ["C", 0.3333, 0.0, 0.2455], ["C", 0.1667, 0.1667, 0.2455], ["C", 0.3333, 0.5, 0.2455], ["C", 0.5, 0.8333, 0.2455], ["C", 0.5, 0.3333, 0.2455], ["C", 0.6667, 0.6667, 0.2455], ["C", 0.8333, 0.0, 0.2455], ["C", 0.6667, 0.1667, 0.2455], ["C", 0.8333, 0.5, 0.2455], ["C", 0.0, 0.8333, 0.2455], ["C", 0.0, 0.3333, 0.2455], ["H", 0.1667, 0.6667, 0.2701], ["H", 0.3333, 0.0, 0.2701], ["H", 0.1667, 0.1667, 0.2701], ["H", 0.3333, 0.5, 0.2701], ["H", 0.5, 0.8333, 0.2701], ["H", 0.5, 0.3333, 0.2701], ["H", 0.6667, 0.6667, 0.2701], ["H", 0.8333, 0.0, 0.2701], ["H", 0.6667, 0.1667, 0.2701], ["H", 0.8333, 0.5, 0.2701], ["H", 0.0, 0.8333, 0.2701], ["H", 0.0, 0.3333, 0.2701], ["O", 0.1498, 0.1731, 0.7164], ["O", 0.0084, 0.8285, 0.712], ["O", 0.7486, 0.4249, 0.847], ["O", 0.5165, 0.3611, 0.7212], ["O", 0.513, 0.8387, 0.72], ["O", 0.3298, 0.232, 0.7674], ["O", 0.7213, 0.0858, 0.8421], ["O", 0.8404, 0.1525, 0.9631], ["O", 0.6491, 0.4779, 0.7923], ["Ti", 0.7252, 0.4241, 0.8876], ["Mg", 0.1913, 0.5289, 0.9371], ["O", 0.9971, 0.9994, 0.6664], ["Ti", 0.885, 0.8436, 0.8691], ["O", 0.5059, 0.6658, 0.9127], ["O", 0.1677, 0.6916, 0.7214], ["Mg", 0.8311, 0.3121, 0.9396], ["O", 0.3009, 0.1524, 0.962], ["Mg", 0.8617, 0.333, 0.7482], ["Mg", 0.3492, 0.8429, 0.6909], ["O", 0.0873, 0.4204, 0.7636], ["O", 0.1718, 0.8325, 0.667], ["O", 0.5527, 0.1968, 0.7699], ["Mg", 0.1561, 0.2548, 0.7588], ["Ti", 0.3633, 0.1182, 0.7926], ["Mg", 0.2799, 0.8008, 0.8165], ["O", 0.8575, 0.1532, 0.905], ["O", 0.9968, 0.5146, 0.6657], ["O", 0.6678, 0.5548, 0.8991], ["O", 0.3259, 0.6902, 0.7729], ["Mg", 0.4194, 0.4495, 0.8845], ["O", 0.0197, 0.7986, 0.9002], ["Mg", 0.0494, 0.2061, 0.8824], ["O", 0.2142, 0.6659, 0.9004], ["Ti", 0.1776, 0.25, 0.8257], ["Mg", 0.9689, 0.646, 0.9369], ["O", 0.6625, 0.3123, 0.9603], ["O", 0.1811, 0.3508, 0.9641], ["O", 0.9215, 0.7726, 0.8338], ["Mg", 0.0285, 0.4135, 0.8086], ["O", 0.2565, 0.8903, 0.8524], ["O", 0.212, 0.3998, 0.9052], ["O", 0.8625, 0.5057, 0.7165], ["Mg", 0.1797, 0.0125, 0.6906], ["O", 0.9671, 0.2969, 0.7145], ["O", 0.1913, 0.5957, 0.8251], ["Ti", 0.2289, 0.5674, 0.7424], ["O", 0.5169, 0.5235, 0.9621], ["O", 0.2048, 0.0722, 0.8194], ["O", 0.7026, 0.7953, 0.8505], ["Mg", 0.4545, 0.9004, 0.7575], ["O", 0.5014, 0.5054, 0.6683], ["Mg", 0.485, 0.4519, 0.7626], ["O", 0.3439, 0.0064, 0.7209], ["O", 0.3375, 0.6747, 0.9629], ["Ti", 0.5133, 0.1906, 0.7289], ["O", 0.9845, 0.0243, 0.8572], ["Ti", 0.9975, 0.9443, 0.8053], ["Ti", 0.6719, 0.9303, 0.8155], ["Mg", 0.3349, 0.3395, 0.6935], ["O", 0.0821, 0.1137, 0.9187], ["O", 0.8863, 0.4718, 0.9077], ["O", 0.6802, 0.8336, 0.667], ["O", 0.5398, 0.6463, 0.787], ["Ti", 0.8728, 0.0174, 0.9366], ["O", 0.6372, 0.9701, 0.778], ["Mg", 0.6695, 0.5005, 0.6929], ["O", 0.0695, 0.3236, 0.8456], ["O", 0.0032, 0.492, 0.961], ["O", 0.2798, 0.2625, 0.8609], ["O", 0.8167, 0.663, 0.9606], ["Mg", 0.1633, 0.8613, 0.7462], ["O", 0.8337, 0.1615, 0.6656], ["Mg", 0.1367, 0.97, 0.9373], ["O", 0.8407, 0.6705, 0.6674], ["Ti", 0.6719, 0.3375, 0.8083], ["O", 0.414, 0.3099, 0.915], ["O", 0.8395, 0.9893, 0.7151], ["O", 0.3439, 0.4966, 0.7274], ["Ti", 0.0057, 0.1782, 0.6942], ["O", 0.6748, 0.8436, 0.9613], ["Mg", 0.6808, 0.8335, 0.7527], ["O", 0.3465, 0.6771, 0.6675], ["Mg", 0.5001, 0.6721, 0.6938], ["O", 0.3992, 0.5672, 0.8529], ["Mg", 0.5258, 0.7597, 0.8716], ["O", 0.2842, 0.4064, 0.8002], ["O", 0.4947, 0.001, 0.9605], ["Mg", 0.1959, 0.5212, 0.8674], ["O", 0.034, 0.869, 0.7748], ["Ti", 0.6469, 0.6576, 0.9336], ["O", 0.6782, 0.3517, 0.6658], ["O", 0.3059, 0.0097, 0.9076], ["Mg", 0.49, 0.8325, 0.9387], ["Mg", 0.475, 0.1624, 0.9353], ["O", 0.7972, 0.8718, 0.7941], ["O", 0.5555, 0.929, 0.8965], ["Mg", 0.7183, 0.6709, 0.8128], ["Ti", 0.3807, 0.6059, 0.8112], ["O", 0.3116, 0.9289, 0.7814], ["Ti", 0.0025, 0.6523, 0.6952], ["O", 0.1558, 0.3172, 0.6666], ["O", 0.5088, 0.9963, 0.6665], ["O", 0.6899, 0.6944, 0.7181], ["Ti", 0.251, 0.2794, 0.9325], ["O", 0.4777, 0.8153, 0.8273], ["O", 0.8348, 0.3488, 0.792], ["O", 0.8046, 0.8589, 0.912], ["O", 0.9813, 0.9815, 0.9652], ["O", 0.6794, 0.1913, 0.7184], ["Mg", 0.8298, 0.3314, 0.6867], ["Mg", 0.6646, 0.0067, 0.6937], ["Ti", 0.6889, 0.098, 0.8825], ["O", 0.6269, 0.2228, 0.8979], ["O", 0.1352, 0.8127, 0.9613], ["O", 0.0371, 0.142, 0.7945], ["Ti", 0.204, 0.8292, 0.8903], ["Mg", 0.3269, 0.105, 0.8601], ["O", 0.4876, 0.193, 0.8268], ["Ti", 0.8401, 0.8356, 0.6961], ["O", 0.3273, 0.1754, 0.667]]}, "definitions": "The barrier for holes is the channel's valence edge less the insulator's, and that for electrons is the insulator's conduction edge less the channel's. By our own rule, the glass's valence edge passes over one filled level for every 20 anions, which in oxides usually puts it 0.2 to 0.7 eV under the highest, and with nitrogen can put it further. Its conduction edge passes over up to as many empty levels that are spread over fewer than ten atoms.", "run_times": ["r²SCAN and HSE06 on the channel's crystal (8 atoms): 8 s on 16 vCPUs (Intel Xeon).", "melt, quench and vibrations of the glass with PET-MAD, 6 runs (120 atoms): 4,976 to 8,808 s each on 4 vCPUs (AMD EPYC).", "r²SCAN relaxation of the glass in the DFT code, 6 runs (120 atoms): 245 to 860 s each on 16 vCPUs (AMD EPYC, Intel Xeon).", "levels of the glass in the DFT code, once with HSE06 and twice with dielectric-dependent PBE0, 6 runs (120 atoms): 356 to 1,437 s each on 16 vCPUs (AMD EPYC, Intel Xeon).", "melt and quench of the insulator on the channel with PET-MAD, 10 runs (288 atoms): 766 to 1,817 s each on 16 vCPUs (AMD EPYC, Intel Xeon).", "r²SCAN relaxation of the stack in the DFT code, 10 runs (384 atoms): 194 to 613 s each on 16 vCPUs (AMD EPYC, Intel Xeon)."]}